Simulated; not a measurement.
{"formula": "SbO(PO4)", "space_group": "P2_12_12_1", "property": "spin–orbit splittings at the band edges", "method": {"name": "r²SCAN with spin–orbit coupling", "program": "dft", "known_error": "In our tests on 11 semiconductors with no atom heavier than tellurium, r²SCAN's split-off energies were typically 5% under the measured ones (in Carrier and Wei, arXiv:cond-mat/0403409), while its gaps are usually too narrow, and its spin splittings have had only one test against measurement (Sakano et al., arXiv:1205.3005)."}, "notes": ["The bands, and so the gap, were made self-consistent with spin–orbit coupling, with no atom moved.", "Coordinates of k are in the reciprocal axes of the conventional cell.", "The remaining notes are on the crystal's structure and ground state.", "The gap in r²SCAN is typically 20 to 30% too narrow, by our tests."], "caution": "The crystal's structure or ground state is in some doubt; see the notes after the results.", "structure": {"cell": {"a": 4.829, "b": 8.578, "c": 8.983}, "sites": [["Sb", "4a", 0.1195, 0.1479, 0.3976], ["P", "4a", 0.1084, 0.5337, 0.7854], ["O", "4a", 0.0511, 0.5044, 0.9523], ["O", "4a", 0.0837, 0.8261, 0.0368], ["O", "4a", 0.1607, 0.0201, 0.806], ["O", "4a", 0.1791, 0.5914, 0.2428], ["O", "4a", 0.2114, 0.7005, 0.7527]], "relaxed_in": "r²SCAN", "starting_structure": "a guess, made by putting other elements into another crystal's structure, and relaxing or resizing it with learned potentials"}, "values": {"r²SCAN_gap_without_the_coupling_eV": 3.49, "r²SCAN_gap_with_the_coupling_eV": 3.5, "valence_top_at": "near k = (0, 0.42, 0)", "conduction_bottom_at": "Γ", "valence_spin_splitting_meV": 0, "conduction_spin_splitting_meV": 0, "conduction_spin_splitting_coefficient_α_eV_Å": "under 0.05"}, "ground_state": {"method": "r²SCAN", "program": "dft", "energy_above_hull_meV_per_atom": 13, "magnetic_order": "none"}, "notes_on_the_results": {"notes": ["Without the coupling, neither edge is a threefold level that lies clear of the other bands, so no split-off energy is given.", "Spins at the valence edge: the band's two branches lie within 1 meV of each other. The edge lies 0.061 Å⁻¹ from the zone-boundary point k = (0, 0.5, 0), where time reversal makes them meet, and 1.4 meV higher than the band there. That is more than the splitting, so the edge has been moved by something else, and no linear coefficient describes it.", "Spins at the conduction edge: the band's two branches lie within 1 meV of each other. Near Γ they have no splitting that is linear in k, or one with a coefficient under 0.05 eV Å. The fit gives about 0.006, which is too small to be resolved here.", "The remaining notes are on the crystal's structure and ground state.", "The crystal lies 13 meV per atom above another structure of this formula, a measured one (COD 1530584) in space group C2/c."]}, "run_times": {"this_property": ["r²SCAN+SOC single point with band energies (28 atoms, 24 k-points, with a search for the band edges over many further k-points): 1.7 min on 16 vCPUs (AMD EPYC)."]}}